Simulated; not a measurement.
{"formula": "Mg3RhIn", "space_group": "C2/m", "property": "electric field gradients and quadrupole couplings", "method": {"name": "r²SCAN", "program": "dft", "known_error": "In our tests on 74 crystals, 83 quadrupole couplings of various elements lay typically 10% from the measured ones, and within 25% four times in five, though small ones can be far off."}, "notes": ["The gradients are for atoms at rest. Vzz is the tensor's principal value of largest size. A coupling is the size of eQVzz/h, for the isotope's tabulated quadrupole moment Q (Stone, IAEA, INDC(NDS)-0833, 2021). A site's number counts its element's sites in the structure's order.", "Spin–orbit coupling is left out, which can move the gradients at and beside In. In our tests it moved some heavy elements' by next to nothing, and Bi's in Bi₂Se₃ by over half."], "caution": "Some of these results are doubtful; see the notes after them.", "structure": {"cell": {"a": 10.103, "b": 4.519, "c": 8.894, "beta": 92.54}, "sites": [["Mg", "4i", 0.0967, 0, 0.3691], ["Mg", "4i", 0.1286, 0, 0.8875], ["Mg", "4i", 0.3845, 0, 0.369], ["Rh", "4i", 0.2527, 0, 0.6227], ["In", "4i", 0.4116, 0, 0.8691]], "relaxed_in": "r²SCAN", "starting_structure": "a calculated one from the Alexandria database"}, "values": {"sites": {"Mg1": {"Vzz_1e21_V_per_m2": 1.23, "asymmetry": 0.13, "isotope": "25Mg", "quadrupole_coupling_size_MHz": 5.91, "highest_NQR_line_MHz": 1.77}, "Mg2": {"Vzz_1e21_V_per_m2": -1.41, "asymmetry": 0.21, "isotope": "25Mg", "quadrupole_coupling_size_MHz": 6.76, "highest_NQR_line_MHz": 2.01}, "Mg3": {"Vzz_1e21_V_per_m2": 1.71, "asymmetry": 0.34, "isotope": "25Mg", "quadrupole_coupling_size_MHz": 8.22, "highest_NQR_line_MHz": 2.41}, "Rh": {"Vzz_1e21_V_per_m2": 2.97, "asymmetry": 0.8}, "In": {"Vzz_1e21_V_per_m2": -10.7, "asymmetry": 0.45, "Vzz_axis": "along its bonds to In and Rh", "isotope": "115In", "quadrupole_coupling_size_MHz": 199, "highest_NQR_line_MHz": 32.6}}}, "ground_state": {"method": "r²SCAN", "program": "dft", "energy_above_hull_meV_per_atom": 89, "magnetic_order": "none"}, "notes_on_the_results": {"notes": ["By Löwdin's projections, In's p orbital along the axis of Vzz holds 0.97 electrons, and the two across it 1.09 each on average. These counts move charge from anions to cations, so they compare only between sites with like neighbours, and to about 0.03 electron. In our tests an imbalance of under 0.2 electron followed the gradient poorly.", "At Mg1, Mg2, Mg3 and Rh, a coarser mesh of k-points may change the gradient by up to a quarter, or by 0.04 × 10²¹ V/m² where it is small.", "The remaining notes are on the crystal's structure and ground state.", "The crystal lies 89 meV per atom above another structure of this formula, one built by analogy with a form of Mg₃RhSn, in space group Cmcm."]}, "run_times": {"this_property": ["r²SCAN single point with electric field gradients, 2 runs (10 atoms): 16 s (980 k-points) and 56 s (2,160 k-points) on 16 vCPUs (Intel Xeon).", "r²SCAN single point (10 atoms, 450 k-points): 16 s on 16 vCPUs (Intel Xeon).", "Together these used 23 vCPU-minutes."]}}